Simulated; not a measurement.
{"formula": "Mg2VO2(BO3)", "space_group": "Pbam", "property": "Bader charges", "method": {"name": "r²SCAN+U (U = 1 eV on V), with Bader's analysis of the density", "program": "our DFT code", "known_error": "In our tests on over 100 crystals, our DFT code's and VASP's mean charges of an element differed by 0.01 e in the median, and by about 0.3 e at most, in perchlorates, where our DFT code's match a calculation with all the electrons."}, "notes": ["Sites are numbered by element in the order of the structure's list, and are given only where an element's atoms differ by 0.05 e or more.", "A Bader charge is not an oxidation state: in a salt it's usually smaller, and in an alloy it also counts how the atoms share the space.", "Our own script averages the atoms' charges, and gives any maximum of the density on a bond between two like atoms of a non-metal or metalloid to those atoms.", "The remaining notes are on the crystal's structure and ground state.", "In our tests on oxides, the gap in r²SCAN with a U missed measured ones by 0.5 eV on average, and was about as often too wide as too narrow.", "r²SCAN+U can choose the wrong magnetic order, or give one to a crystal that really has none."], "caution": "The crystal's structure or ground state is in some doubt; see the notes after the results.", "values": {"mean_charges_e": {"Mg": 1.76, "V": 1.94, "B": 2.41, "O": -1.57}, "charges_of_unlike_sites_e": {"O1": -1.43, "O2": -1.51, "O3": -1.69, "O4": -1.62, "O5": -1.62}, "mean_basin_volumes_Å3": {"Mg": 4.5, "V": 8.0, "B": 1.5, "O": 13.4}}, "structure": {"cell": {"a": 9.271, "b": 12.313, "c": 2.992}, "sites": [["Mg", "2a", 0, 0, 0], ["Mg", "2d", 0, 0.5, 0.5], ["Mg", "4g", 0.0022, 0.2814, 0], ["V", "4h", 0.2397, 0.1154, 0.5], ["B", "4h", 0.2253, 0.8606, 0.5], ["O", "4g", 0.1081, 0.1424, 0], ["O", "4g", 0.117, 0.5772, 0], ["O", "4h", 0.1263, 0.3581, 0.5], ["O", "4h", 0.1487, 0.9573, 0.5], ["O", "4h", 0.1486, 0.7638, 0.5]], "relaxed_in": "r²SCAN+U (U = 1 eV on V)", "starting_structure": "a guess, made by putting other elements into another crystal's structure, and relaxing or resizing it with learned potentials"}, "ground_state": {"method": "r²SCAN+U", "program": "our DFT code", "energy_above_hull_meV_per_atom": 0, "magnetic_order": "antiferromagnetic", "kind_of_order_is_decided_in_this_method": false}, "notes_on_the_results": {"notes": ["The remaining notes are on the crystal's structure and ground state.", "The magnetic order is undecided, since the lowest states are too close to rank with confidence.", "The gap depends on the order: in r²SCAN+U and on the same k-points, another state, with a net moment of 1.0 μB per formula unit, has a gap that is 0.10 eV narrower."]}, "run_times": {"this_property": ["Our DFT code, r²SCAN+U single point with Bader charges (36 atoms, 120 k-points, spin-polarised): 1.9 min on 16 vCPUs (AMD EPYC)."]}}